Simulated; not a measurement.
{"formula": "ScNbNi2Sn2", "space_group": "R3m", "property": "dielectric response", "method": {"name": "r²SCAN perturbation theory, at 0 K", "program": "dft"}, "notes": ["In our tests on crystals that have gaps under 1.5 eV and no Pb or Bi, the electronic permittivity was up to 40% off.", "The indices and the reflectance, at normal incidence, hold well below the gap and above the vibrations, and the polarisability is by Clausius and Mossotti's relation. A single permittivity is a mean over directions, and the single index and the reflectance follow from the mean electronic permittivity. The principal indices are listed lowest first, and the birefringence is their spread.", "Tensors have x along a and y in the plane of a and b, and a Born tensor is that of the atom at its site's listed position, with a row for each direction of the field. An element's sites are numbered in the structure's order.", "The listed frequencies are harmonic, at Γ and transverse, with each degenerate set given once. Stability away from Γ wasn't calculated.", "The static permittivity is for a cell that keeps its shape, so it leaves out any part from a piezoelectric strain.", "The values leave out spin–orbit coupling.", "The remaining notes are on the crystal's structure and ground state.", "In an intermetallic compound, boride, carbide or silicide of a transition metal, the gap in r²SCAN can be too wide as well as too narrow."], "caution": "Some of these results are doubtful; see the notes after them.", "structure": {"cell": {"a": 4.255, "c": 20.932}, "sites": [["Sc", "3a", 0, 0, 0], ["Nb", "3a", 0, 0, 0.4976], ["Ni", "3a", 0, 0, 0.3787], ["Ni", "3a", 0, 0, 0.8703], ["Sn", "3a", 0, 0, 0.2492], ["Sn", "3a", 0, 0, 0.7491]], "relaxed_in": "r²SCAN", "starting_structure": "a calculated one from the Materials Project"}, "values": {"static_permittivity": 26.7, "electronic_permittivity": 20.9, "ionic_permittivity": 5.78, "refractive_index": 4.57, "principal_refractive_indices": [4.466, 4.623, 4.623], "birefringence": 0.157, "reflectance_below_the_gap": 0.411, "electronic_polarisability_Å3_per_formula_unit": 22.7, "static_permittivity_tensor": [[27.1, 0, 0], [0, 27.1, 0], [0, 0, 25.8]], "electronic_permittivity_tensor": [[21.4, 0, 0], [0, 21.4, 0], [0, 0, 19.9]], "born_charges_e": [{"site": "Sc", "mean": 2.7, "tensor": [[2.35, 0, 0], [0, 2.35, 0], [0, 0, 3.38]]}, {"site": "Nb", "mean": 2.35, "tensor": [[2.91, 0, 0], [0, 2.91, 0], [0, 0, 1.24]]}, {"site": "Ni1", "mean": -3.57, "tensor": [[-3.63, 0, 0], [0, -3.63, 0], [0, 0, -3.46]]}, {"site": "Ni2", "mean": -3.82, "tensor": [[-3.95, 0, 0], [0, -3.95, 0], [0, 0, -3.56]]}, {"site": "Sn1", "mean": 1.37, "tensor": [[1.15, 0, 0], [0, 1.15, 0], [0, 0, 1.81]]}, {"site": "Sn2", "mean": 0.97, "tensor": [[1.16, 0, 0], [0, 1.16, 0], [0, 0, 0.6]]}], "infrared_active_frequencies_cm-1": [121, 158, 172, 192, 221, 226, 228, 244, 250, 262], "permittivity_that_each_adds": [0.02, 0.12, 0.0, 0.39, 0.36, 0.0, 1.38, 1.05, 2.05, 0.41], "other_optical_frequencies_cm-1": [], "highest_polar_longitudinal_frequency_cm-1": 280}, "ground_state": {"method": "r²SCAN", "program": "dft", "energy_above_hull_meV_per_atom": 0, "magnetic_order": "none"}, "notes_on_the_results": {"notes": ["The k-mesh may be coarse for the vibrations. It wasn't refined further, since a small error in their forces would change the static permittivity by under 4%.", "The least direct gap is only 1.10 eV in r²SCAN, whose gaps are usually too narrow, so the electronic permittivity and the figures that grow with it may be too large. In our tests r²SCAN's ε∞ was 7% above measurement in GaAs, but 29% in Cu₂O, whose band edge has d states.", "Of the 5.78 that the ions add to the mean permittivity, 2.05 comes from the vibration at 250 cm⁻¹ (kinetic energy 54% Sc and 43% Ni), 1.38 from that at 228 cm⁻¹ (64% Ni, 24% Nb and 11% Sn) and 1.05 from that at 244 cm⁻¹ (76% Sc and 16% Ni). The lowest vibration that adds 0.1 or more is at 158 cm⁻¹ (96% Sn), and adds 0.12. The polar vibrations' mean frequency, weighted by what each adds and taken over inverse squares, is 234 cm⁻¹.", "The lowest optical vibration's kinetic energy is 63% Sn and 30% Ni, and the highest one's 73% Ni and 17% Nb."], "on_the_method": {"known_error": "In our tests against measurements, in r²SCAN, electronic permittivities over 5, in transition metals' compounds, were typically 16% too high (12 crystals), and static ones from 20 to 40 were 16% off (20, mostly measured at room temperature)."}}, "run_times": {"this_property": ["r²SCAN DFPT Γ-point phonons, permittivity and Born charges with their ground state (6 atoms, 242 k-points, further k-points of its own for the field's response): 30 s on 16 vCPUs (AMD EPYC)."]}}